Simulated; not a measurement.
{"formula": "Cs3RuBr7", "space_group": "P4/mbm", "property": "Mössbauer parameters", "of": {"nucleus": "99Ru"}, "method": {"name": "r²SCAN+rVV10", "program": "dft", "known_error": "In our tests its isomer shifts missed 11 measured ones by 0.06 mm/s on average, of a range of 1.9."}, "notes": ["The parameters are for atoms at rest. Velocities are for the γ ray of 89.4 keV. The coupling is eQVzz, for the excited level's tabulated quadrupole moment Q of +231 mb (Stone, IAEA, INDC(NDS)-0833, 2021).", "The hyperfine field rests on the calculated magnetic order, leaves out its orbital and dipolar parts, which can be as large, and isn't given as a value. In our tests on two oxides, with parallel spins, it was 0.9 and 2.9 times the measured one.", "The isomer shift is against Ru metal, from the density at the nucleus by a straight line that is fitted to the measured shifts of 11 sites. Four of those are complex ions, which we calculated in salts of our own choice. We haven't compared this nucleus's calculated couplings with measured ones.", "The gradients are those of the magnetic state, whose order, uneven filling of the orbitals or slight distortion can give a site a gradient or an asymmetry that the structure's symmetry forbids.", "The gradient at Ru depends on how its open d shell is filled, which spin–orbit coupling, left out here, can change. In our tests on four salts of Fe with nearly degenerate d orbitals, the splittings were mostly 1.6 to 3 times too large.", "The remaining notes are on the crystal's structure and ground state.", "Without a U, the gap in r²SCAN+rVV10 of a compound with moments on an open d shell can be several times too narrow.", "r²SCAN+rVV10 can choose the wrong magnetic order, or give one to a crystal that really has none."], "caution": "The crystal's structure or ground state is in some doubt; see the notes after the results.", "structure": {"cell": {"a": 10.381, "c": 7.41}, "sites": [["Cs", "2a", 0, 0, 0], ["Cs", "4h", 0.1765, 0.6765, 0.5], ["Ru", "2d", 0, 0.5, 0], ["Br", "2b", 0, 0, 0.5], ["Br", "4g", 0.1702, 0.6702, 0], ["Br", "8k", 0.3807, 0.8807, 0.2372]], "relaxed_in": "r²SCAN+rVV10", "starting_structure": "a calculated one from the Alexandria database"}, "values": {"sites": {"Ru": {"isomer_shift_mm_per_s": -0.47, "quadrupole_coupling_mm_per_s": 1.67, "Vzz_1e21_V_per_m2": 21.6, "asymmetry": 0.07, "Vzz_axis": "at right angles to c", "contact_hyperfine_field_T": null}}}, "ground_state": {"method": "r²SCAN+rVV10", "program": "dft", "energy_above_hull_meV_per_atom": 47, "magnetic_order": "antiferromagnetic"}, "notes_on_the_results": {"notes": ["At Ru the calculation gives a contact hyperfine field of size 31.5 T.", "By Löwdin's projections, Ru's d orbitals hold 6.70 electrons, and dxy + dx²−y² − (dxz + dyz)/2 − dz² is +0.61, with z along the axis of Vzz. These counts move charge from anions to cations, so they compare only between sites with like neighbours, and to about 0.03 electron. A positive imbalance makes Vzz more positive, but uneven p orbitals, which aren't counted, often outweigh it.", "The remaining notes are on the crystal's structure and ground state.", "The ground state leaves out spin–orbit coupling, which is strong on Ru, and can change or remove the moments, and with them the order and any gap."]}, "run_times": {"this_property": ["r²SCAN+rVV10 single point with electric field gradients (44 atoms, 36 k-points, spin-polarised): 2.5 min on 16 vCPUs (Intel Xeon).", "r²SCAN+rVV10 single point (44 atoms, 36 k-points, spin-polarised): 97 s on 16 vCPUs (AMD EPYC).", "Together these used 66 vCPU-minutes."]}}